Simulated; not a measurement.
{"formula": "Cs8Ga11Cl", "space_group": "R-3c", "property": "refractive index and optical absorption", "method": {"name": "r²SCAN by independent particles, moved to HSE06's gap, without excitons, local fields, phonons or spin–orbit coupling", "program": "dft", "known_error": "In our tests on 54 crystals with direct gaps over 1.2 eV, it missed the refractive index measured below the gap by 3% on average, while Abbe numbers were about a quarter too high, and absorption near the edge was often only half the measured."}, "notes": ["The onsets share the error of HSE06's gap. In our tests on 150 semiconductors to which it gave 1 to 4 eV, HSE06 missed the measured gap by 0.3 eV on average, and was up to about 1 eV too narrow in ionic ones.", "Coordinates of k are in the reciprocal axes of the conventional cell.", "The remaining notes are on the crystal's structure and ground state.", "The gap in r²SCAN is typically 20 to 30% too narrow, by our tests."], "structure": {"cell": {"a": 10.023, "c": 50.718}, "sites": [["Cs", "12c", 0, 0, 0.0743], ["Cs", "36f", 0.0277, 0.4058, 0.3107], ["Ga", "12c", 0, 0, 0.2064], ["Ga", "18e", 0.1848, 0, 0.25], ["Ga", "36f", 0.0013, 0.2506, 0.7233], ["Cl", "6b", 0, 0, 0]], "relaxed_in": "r²SCAN", "starting_structure": "a calculated one from the Materials Project"}, "values": {"refractive_index_at_long_wavelengths": 3.19, "electronic_permittivity": 10.2, "refractive_index_at_589_nm": 4.28, "refractive_index_at_589_nm_by_polarisation": {"across c": 4.56, "along c": 3.65}, "birefringence_at_long_wavelengths": 0.039, "birefringence_at_589_nm": 0.915, "abbe_number": null, "onset_of_direct_absorption_at_1_per_μm_eV": 1.36, "onset_above_band_gap_eV": 0.1, "onset_of_direct_absorption_at_10_per_μm_eV": 1.73, "direct_absorption_at_589_nm_per_μm": 42, "efficiency_of_an_ideal_solar_cell_0.5_μm_thick_by_direct_absorption_percent": 30.1}, "ground_state": {"method": "r²SCAN", "program": "dft", "energy_above_hull_meV_per_atom": 0, "magnetic_order": "none"}, "notes_on_the_results": {"notes": ["Every transition is moved up by 0.19 eV, which makes the least direct gap 1.36 eV, as in HSE06. The band gap in HSE06 is 1.26 eV, and without phonons nothing is absorbed between the two.", "The transition across r²SCAN's least direct gap, at the zone-boundary point k = (0, 0.5, 1), is weak: its Kane energy 2|p|²/m is 0.52 eV, as a mean over polarisations (0.23 across c and 1.1 along c). That is summed over the 2 transitions within about 0.03 eV of the lowest. The first transition at that point whose mean Kane energy is 1 eV or more lies 0.31 eV higher.", "The polarisations' onsets lie close together: their spread, from where one reaches 1 per μm to where all do, is 0.01 eV.", "Up to 8 eV, the mean ε₂, smoothed by 0.1 eV, has peaks of 16 at 2.4 eV and 14 at 3.6 eV.", "Light of 589 nm lies above the direct gap, so the index there is the real part of a complex one, which we haven't tested and which can change fast with the wavelength. The mean index doesn't rise from 656 nm to 486, where it is 4.27 and 3.14, so it has no Abbe number.", "Sunlight (AM1.5G) offers 37.1 mA/cm² above the band gap of 1.26 eV, of which a film 500 nm thick on a mirror, with no reflection at its front, absorbs 34.0 by direct transitions. With only the radiative loss of a perfect absorber with that gap, a film's efficiency would be 30.1%."]}, "run_times": {"this_property": ["HSE06 single point with band energies (40 atoms, 4 k-points, bands at 2 k-points): 45 s on 32 vCPUs (AMD EPYC).", "r²SCAN single point with independent-particle optics (40 atoms, 16 k-points, 469 bands, k·p interpolation between the k-points): 64 s on 16 vCPUs (AMD EPYC).", "r²SCAN single point with independent-particle optics (40 atoms, 16 k-points, 1 k-point for the optics, 67 empty bands): 39 s on 16 vCPUs (AMD EPYC).", "Together these used 51 vCPU-minutes."]}}